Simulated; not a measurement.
{"formula": "GdMoO4", "space_group": "I4_1/amd", "property": "relaxed structure and formation energy", "method": {"name": "r²SCAN+U (U = 2.7 eV on Mo)", "program": "dft", "known_error": "On oxides and halides with a U in our tests, it missed measured formation enthalpies by 0.03 eV per atom and volumes by 1% on average. Its competing phases and elements may have used any of our builds. Put on one zero, their energies agreed within 0.13 meV per atom in nine of ten, but about one magnetic run in fifty ended in another state."}, "notes": ["The hull is built from a list of measured and predicted phases of these elements, in the same method. Most of those were relaxed by a learned potential and then loosely by DFT, which in a few left the potential's cell as it was.", "The energies of the metals with a U, and of O₂, F₂ and Cl₂, each have a shift that is fitted to measured formation enthalpies.", "The formation energy is relative to ferromagnetic hcp Gd, Mo's fitted energy and O₂'s fitted energy.", "Our list of phases has no other structure of this formula, so none was compared.", "Its gap is called direct or indirect in the zone of the magnetic cell, which is twice as large as the crystal's primitive cell and folds its bands.", "The gap in r²SCAN+U may be too narrow, but a U on Mo or W can also open a gap in a crystal that is really a metal.", "r²SCAN+U can choose the wrong magnetic order, or give one to a crystal that really has none."], "caution": "Some of these results are doubtful; see the notes after them.", "structure": {"origin_choice": 2, "cell": {"a": 7.276, "c": 6.691}, "sites": [["Gd", "4a", 0, 0.75, 0.125], ["Mo", "4b", 0, 0.25, 0.375], ["O", "16h", 0, 0.0654, 0.189]], "relaxed_in": "r²SCAN+U (U = 2.7 eV on Mo)", "before_relaxation": {"source": "a guess, made by putting other elements into another crystal's structure, and relaxing or resizing it with learned potentials", "space_group": "I4_1/amd", "origin_choice": 2, "cell": {"a": 7.275, "c": 6.672}, "sites": [["Gd", "4a", 0, 0.75, 0.125], ["Mo", "4b", 0, 0.25, 0.375], ["O", "16h", 0, 0.0652, 0.1903]]}}, "values": {"formation_energy_eV_per_atom": -2.738, "energy_above_hull_meV_per_atom": 116, "band_gap_eV": 0.89, "gap_is_direct": false, "least_direct_gap_eV": 0.93, "density_g_per_cm3": 5.95, "volume_Å3_per_atom": 14.76, "magnetic_order": "antiferromagnetic", "kind_of_order_is_decided_in_this_method": true, "net_moment_μB_per_formula_unit": 0.0, "dimensions_of_bonding": 3, "is_polar": false, "nearest_neighbours_Å": {"Mo–O": 1.83, "Gd–O": 2.33}, "neighbours": {"Gd": "8 O (4 at 2.33 and 4 at 2.49 Å)", "Mo": "4 O at 1.83 Å [MoO₄ tetrahedron, angles 94 to 118°]", "O": "1 Mo at 1.83 Å and 2 Gd at 2.33 and 2.49 Å"}, "shortest_distances_of_other_pairs_Å": {"Gd–Mo": 3.35}, "lowest_mixture_of_other_formulas": [{"formula": "Gd2MoO6", "space_group": "C2/c", "share_of_atoms": 0.75, "formation_energy_eV_per_atom": -3.12, "structure_is_from": "the Materials Project"}, {"formula": "MoO2", "space_group": "P4_2/mnm", "share_of_atoms": 0.25, "formation_energy_eV_per_atom": -2.052, "structure_is_from": "the Materials Project"}], "energy_above_that_mixture_meV_per_atom": 116}, "notes_on_the_results": {"notes": ["A learned potential took the relaxation's first steps, and DFT finished it. Its relaxation looked for no distortion of lower symmetry, except any that an order of spins or orbitals brings. A separate calculation of its harmonic phonons, in the same method, gave an imaginary mode. That may mean that the crystal would distort at 0 K, but in a metal or a magnet it can also be only an error of that calculation. These values are for the structure as given.", "Through its 8 O, Gd shares edges with 4 Gd and 2 Mo, and corners with 4 Mo. Through its 4 O, Mo shares edges with 2 Gd, and corners with 4 Gd.", "The relaxed crystal is itself among the listed phases, one built by analogy.", "Occupations of the d shells' natural orbitals, out of 1 for each spin, with U = 2.7 eV on Mo: Mo, majority 0.97, 0.39 × 2, 0.35, 0.33 and minority 0.37 × 2, 0.33, 0.31, 0.27.", "The electrons with a U may settle in several states, and this is the lowest that a search found in this cell."]}, "run_times": {"relaxation_and_ground_state": ["The learned potential PET-OMat, first guess at the structure, which DFT may not use (12 atoms): 14 s on 4 vCPUs (AMD EPYC).", "r²SCAN+U single point, 16 runs (spin-polarised): from 10 s (12 atoms, 4×4×4 k-mesh) to 23 s (12 atoms, 5×5×5 k-mesh, light settings) on 4 vCPUs, summing to 4.3 min.", "r²SCAN+U single point, 7 runs (24 atoms, spin-polarised): from 7 s (64 k-points, light settings) to 12 s (108 k-points) on 16 vCPUs (AMD EPYC), summing to 61 s.", "r²SCAN+U search for the lowest filling of the orbitals, 2 runs (spin-polarised, light settings): 29 s (24 atoms, 8 k-points) and 2.5 min (12 atoms, 3×3×3 k-mesh) on 4 vCPUs.", "r²SCAN+U relaxation (12 atoms, 5×5×5 k-mesh, spin-polarised, 5 steps): 9 s on 16 vCPUs (AMD EPYC).", "r²SCAN+U single point with band energies, 2 runs (24 atoms, 108 k-points, spin-polarised): 16 s (bands at 17 k-points) and 33 s (bands at 96 k-points) on 16 vCPUs (AMD EPYC).", "Together these used 62 vCPU-minutes."]}}